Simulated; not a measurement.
{"formula": "Ba7TeSe5", "space_group": "Cmcm", "property": "Bader charges", "method": {"name": "r²SCAN+rVV10, with Bader's analysis of the density", "program": "our DFT code", "known_error": "In our tests on over 100 crystals, our DFT code's and VASP's mean charges of an element differed by 0.01 e in the median, and by about 0.3 e at most, in perchlorates, where our DFT code's match a calculation with all the electrons."}, "notes": ["Sites are numbered by element in the order of the structure's list, and are given only where an element's atoms differ by 0.05 e or more.", "A Bader charge is not an oxidation state: in a salt it's usually smaller, and in an alloy it also counts how the atoms share the space.", "Our own script averages the atoms' charges, and gives any maximum of the density on a bond between two like atoms of a non-metal or metalloid to those atoms.", "Electrons between the atoms, as in an electride, count as an atom's unless the density has a maximum there.", "The values leave out spin–orbit coupling.", "The remaining notes are on the crystal's structure and ground state.", "r²SCAN+rVV10 can give a metal moments that are too large, or that the real one lacks, and can choose the wrong order."], "caution": "The crystal's structure or ground state is in some doubt; see the notes after the results.", "values": {"mean_charges_e": {"Ba": 1.31, "Te": -1.5, "Se": -1.49}, "charges_of_unlike_sites_e": {"Ba1": 1.17, "Ba2": 1.37, "Ba3": 1.25, "Ba4": 1.38}, "mean_basin_volumes_Å3": {"Ba": 31.3, "Te": 59.6, "Se": 43.1}, "electrons_outside_the_atoms_per_formula_unit": 0.23}, "structure": {"cell": {"a": 4.688, "b": 15.395, "c": 27.68}, "sites": [["Ba", "4c", 0, 0.4659, 0.25], ["Ba", "8f", 0, 0.0897, 0.6051], ["Ba", "8f", 0, 0.1771, 0.1753], ["Ba", "8f", 0, 0.3632, 0.5347], ["Te", "4c", 0, 0.7955, 0.25], ["Se", "4a", 0, 0, 0], ["Se", "8f", 0, 0.273, 0.0734], ["Se", "8f", 0, 0.456, 0.6424]], "relaxed_in": "r²SCAN+rVV10", "starting_structure": "a calculated one from the Alexandria database"}, "ground_state": {"method": "r²SCAN+rVV10", "program": "our DFT code", "energy_above_hull_meV_per_atom": 38, "magnetic_order": "ferromagnetic", "kind_of_order_is_decided_in_this_method": false}, "notes_on_the_results": {"notes": ["The density has maxima away from the nuclei, whose 0.23 electrons per formula unit belong to no atom.", "The remaining notes are on the crystal's structure and ground state.", "The magnetic order is undecided, since a rougher run with opposed spins, which are slight within the atomic spheres, ended near or below parallel spins and wasn't followed up."]}, "run_times": {"this_property": ["Our DFT code, r²SCAN+rVV10 single point with Bader charges, 2 runs (26 atoms, 96 k-points, spin-polarised): 5.7 to 8.3 min each on 16 vCPUs (AMD EPYC)."]}}